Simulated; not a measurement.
{"formula": "SrZnAsI", "space_group": "R-3m", "property": "orbital make-up of the electronic states", "method": {"name": "r²SCAN+rVV10, with Löwdin's projections of the states", "program": "our DFT code", "known_error": "In our tests on 61 crystals, our DFT code and VASP agreed within 0.05 eV on a centre and 1 point on a share nine times in ten, but another choice of orbitals often changes a share by 10 to 60% of itself, and typically moves a centre by 0.1 eV, or by 0.3 for an early metal's d and 0.7 for a metal's p."}, "notes": ["Our DFT code projects the states on free atoms' orbitals, made orthogonal by Löwdin's method, and our own script averages over energy, so counts and shares are approximate.", "A shell's centre is the mean energy of the middle 80% of its filled states, over all its element's atoms, and its marks are the means around their 10% and 90% points. Its count includes its share of the bonds, so a formally empty shell has one too.", "In our tests against measurement (in arXiv:1505.05245 and arXiv:2007.11150), r²SCAN put the d states of Zn and Cd 1.6 to 3.2 eV too high.", "Energies are from the valence-band top, and states are counted down to −17 eV. A shell may have gaps between its marks, so its centre is a mean and needn't be a level. Weight in a distant band can pull a mark far out, and the centre too.", "The shares of the highest filled and the lowest empty state are means over any states that are degenerate with them. Those within 0.3 eV can differ, since a flatter band nearby can outweigh that state.", "The empty d shell of Sr is projected on for the shares, and not for the counts.", "The d shell of Sr is wide enough to take in part of the neighbours' states, so its weight in the filled states can be too high.", "These states are calculated without spin–orbit coupling, which would split I 5p.", "The remaining notes are on the crystal's structure and ground state.", "With spin–orbit coupling a gap in r²SCAN+rVV10 is usually too narrow, so it needn't be nearer the real one than the gap without."], "caution": "Some of these results are doubtful; see the notes after them.", "values": {"filled_shells": {"Zn 3d": {"electrons_per_atom": 10.0, "centre_eV": -6.94, "lower_mark_eV": -7.1, "upper_mark_eV": -6.7}, "As 4s": {"electrons_per_atom": 1.8, "centre_eV": -10.49, "lower_mark_eV": -11.2, "upper_mark_eV": -6.6}, "As 4p": {"electrons_per_atom": 4.8, "centre_eV": -2.21, "lower_mark_eV": null, "upper_mark_eV": -0.7}, "I 5p": {"electrons_per_atom": 5.6, "centre_eV": -2.31, "lower_mark_eV": -3.2, "upper_mark_eV": -1.6}}, "shares_within_0.3_eV_of_the_valence_band_top_percent": {"As 4p": 79, "Sr 4d": 8, "I 5p": 6, "Zn 3d": 4, "the rest": 3}, "shares_within_0.3_eV_of_the_conduction_band_bottom_percent": {"As 4s": 10, "As 4p": 7, "Sr 4d": 7, "I 5p": 1, "the rest": 74}, "shares_of_the_highest_filled_state_percent": {"As 4p": 80, "I 5p": 8, "Sr 4d": 7, "Zn 3d": 4, "the rest": 2}, "shares_of_the_lowest_empty_state_percent": {"As 4s": 11, "Sr 4d": 6, "As 4p": 1, "I 5p": 1, "the rest": 81}}, "structure": {"cell": {"a": 4.312, "c": 43.943}, "sites": [["Sr", "6c", 0, 0, 0.0811], ["Zn", "6c", 0, 0, 0.3122], ["As", "6c", 0, 0, 0.3705], ["I", "6c", 0, 0, 0.2061]], "relaxed_in": "r²SCAN+rVV10", "starting_structure": "a calculated one from the Alexandria database"}, "ground_state": {"method": "r²SCAN+rVV10", "program": "our DFT code", "energy_above_hull_meV_per_atom": 45, "magnetic_order": "none"}, "notes_on_the_results": {"notes": ["Part of As 4p lies far down, among the s bands, which pull its lower mark down to −4.9 eV, so that isn't given as a value.", "The rest of the states lies in shells that aren't named, such as most elements' outer s, or in no orbital, as between the atoms. At the conduction-band bottom it is so large that the named shells are a poor description. Most metals' empty p shells aren't projected on, so their neighbours' counts and shares take in part of that weight.", "The remaining notes are on the crystal's structure and ground state.", "At its size, the gap in r²SCAN+rVV10 is typically 20 to 40% too narrow, by our tests, and can be under half the real one."]}, "run_times": {"this_property": ["Our DFT code, r²SCAN+rVV10 single point with density of states, 2 runs (8 atoms, 8×8×8 k-mesh, 15×15×15 k-mesh for the density of states): 18 to 65 s each on 16 vCPUs.", "Of these, the runs added for the analysis of the shells (methods run: r²SCAN+rVV10) used 17 vCPU-minutes.", "Of these, the runs added for the analysis of the band edges (methods run: r²SCAN+rVV10) used 4.8 vCPU-minutes.", "A calculation may also rest on runs that weren't added for it."]}}